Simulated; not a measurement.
{"guest": "Cl", "face": "Mo(110)", "about": "Cl on the face and between the atoms under it. That bears on whether it gathers at the face of a growing film of Mo, or is buried in it. The face was cut from the crystal with a = 3.15 Å.", "coverage": "1 Cl atom in the cell, or 1.8 on each nm²", "method": "Plane-wave PAW DFT in VASP 6.6.1, with its usual datasets at 450 eV. rev-vdW-DF2 made the structures, from the proposals of the learned potential PET-MAD. RPBE, BEEF-vdW and r²SCAN+rVV10 are single points on those, with all lengths scaled to each one's own lattice. The face is an ideal one, in a small cell with no other defect, and energies are electronic unless they say otherwise. The slab is Mo48, 11.1 Å thick with its lowest 16 atoms held, in a cell of 0.56 nm² by 24.6 Å. Its k-mesh is 3×3 for structures and 5×5 for energies, which are extrapolated from a Gaussian smearing of 0.2 eV, and have a dipole correction. The slab's runs have no spin, and each state was tested for a magnet from one start in rev-vdW-DF2. Against rev-vdW-DF2's, lengths are +0.9% in RPBE, +0.6% in BEEF-vdW, +0.0% in r²SCAN+rVV10. A depth is measured from the surface that a ball of radius 4 Å traces as it rolls over the film's nuclei. An atom is on the face where that is negative, shallow down to 2.15 Å, and deep from there to 4.3 Å.", "search": "PET-MAD relaxed 47 starts of the atom, on the face and under it, and found 5 minima that leave the other atoms on their sites. DFT relaxed the lowest few of each zone, and also started in up to three shallow holes where PET-MAD has no minimum. A zone's state is the lowest that ended there. Any structure in which whole planes of the film had slid was set aside, even if lower, since these values are for the unfaulted film.", "known_errors": ["Our check against measurements, mostly quoted ones, had only lone atoms in pure metals, with no halogen and only two on a lattice site. It added the interstitials' zero-point energies. For the deepest H's energy against the enthalpy of solution in the bulk, in 14 cases (H), rev-vdW-DF2 was off by a mean 0.11 eV (24% of their mean size), and by 21% in the changes between them, which met our mark. The first figure is 42% in RPBE, 52% in BEEF-vdW and 23% in r²SCAN+rVV10. For the face's state against the deepest, beside the enthalpy of segregation, in 15 cases (C, S, Si and H), rev-vdW-DF2 was off by a mean 0.29 eV (23% of their mean size), and by 56% in the changes between them, which missed our mark. The first figure is 25% in RPBE, 25% in BEEF-vdW and 30% in r²SCAN+rVV10. Those on a lattice site were off by 0.70 eV (50%) and 0.75 eV (79%), against measurements that we had marked beforehand as weak.", "In random samples, the differences between a case's states and tops moved by a mean 0.01 eV (1% of their mean size) and at most 0.10 eV, in 174 cases, with two more k-points each way in rev-vdW-DF2. Lone atoms' formation energies then moved by a mean 0.01 eV (1% of their mean size) and at most 0.14 eV, in 171 cases. The Bader charges' grid wasn't tested.", "Our DFT code, a second code with its own datasets, differed on the energies between states and tops by a mean 0.02 eV (1% of their mean size) and at most 0.14 eV, in 122 cases, and in r²SCAN+rVV10 by a mean 0.02 eV (1% of their mean size) and at most 0.15 eV, in 122 cases. It didn't repeat the formation energies.", "On lattice sites, a larger slab moved those differences in rev-vdW-DF2 by a mean 0.11 eV (13% of their mean size) and at most 0.53 eV, in 18 cases, and the formation energies by a mean 0.09 eV (5% of their mean size) and at most 0.59 eV, in 20 cases.", "Between the atoms, a larger slab moved those differences in rev-vdW-DF2 by a mean 0.08 eV (4% of their mean size) and at most 0.37 eV, in 9 cases, and the formation energies by a mean 0.05 eV (4% of their mean size) and at most 0.20 eV, in 9 cases.", "With three times the starts, on the same potential, 1 of 119 states and 1 of 15 tops were new or over 0.05 eV lower."], "states": {"on the face": {"formation_energy_eV": {"from": "HCl less ½ H2, in the gas", "rev-vdW-DF2": -2.14, "RPBE": -1.61, "BEEF-vdW": -1.93, "r²SCAN+rVV10": -2.25, "range": "0.64 eV, 32% of their mean size", "signs": "agree"}, "in_rev-vdW-DF2": {"depth_Å": -2.24, "height_over_the_clean_face's_outermost_atoms_Å": 1.93, "nearest_neighbours_Å": {"Mo": [2.49, 2.56, 2.56]}, "bader_charge_e": -0.6, "largest_move_of_a_film_atom_Å": 0.08, "strain_energy_of_the_film_without_its_guests_on_the_structures_mesh_eV": 0.1, "wavenumbers_cm-1": "139 145 242", "it_and_its_neighbours_Å": "Cl 0.00 0.00 1.93; Mo -0.93 -1.32 0.04; Mo 1.70 -0.33 0.04; Mo -0.88 1.49 0.04"}}, "shallow": "No minimum was found that leaves the other atoms on their sites. DFT's starts there ended 2 on the face and 1 with one of the film's atoms moved by over 1.5 Å.", "deep": "No minimum was found that leaves the other atoms on their sites. DFT's starts there ended 3 with one of the film's atoms moved by over 1.5 Å. The lowest structure at that depth, with one of the film's atoms moved by over 1.5 Å, lies +6.82 eV from the state on the face, in rev-vdW-DF2 on the structures' mesh."}, "run_times": ["rev-vdW-DF2 single points on a crystal at several volumes in VASP (1 atoms): 353 s on 16 vCPUs (AMD EPYC).", "RPBE single points on a crystal at several volumes in VASP (1 atoms): 25 s on 16 vCPUs (AMD EPYC).", "BEEF-vdW single points on a crystal at several volumes in VASP (1 atoms): 420 s on 16 vCPUs (AMD EPYC).", "r²SCAN+rVV10 single points on a crystal at several volumes in VASP (1 atoms): 94 s on 16 vCPUs (AMD EPYC).", "a search with the learned potential PET-MAD, 3 runs (48 to 49 atoms): 31 to 80 s each on 16 vCPUs (AMD EPYC, Intel Xeon).", "rev-vdW-DF2 relaxation of a slab in VASP, with the learned potential PET-MAD choosing the steps, 9 runs (48 to 49 atoms): 834 to 4,393 s each on 16 vCPUs (AMD EPYC, Intel Xeon).", "rev-vdW-DF2 single point on a slab in VASP, with Bader's charges by critic2, 2 runs (48 to 49 atoms): 1,016 to 1,457 s each on 16 vCPUs (AMD EPYC).", "RPBE, BEEF-vdW and r²SCAN+rVV10 single points on a slab in VASP, 2 runs (48 to 49 atoms): 4,024 to 4,160 s each on 16 vCPUs (AMD EPYC).", "rev-vdW-DF2 test for spin in VASP (48 atoms): 1,898 s on 16 vCPUs (AMD EPYC).", "rev-vdW-DF2 test for spin, force constants of a guest, and single point without it in VASP (49 atoms): 3,317 s on 16 vCPUs (AMD EPYC).", "rev-vdW-DF2 relaxation of a molecule, and its single points in four functionals, in VASP, 2 runs (2 atoms): 132 to 182 s each on 16 vCPUs (AMD EPYC)."]}